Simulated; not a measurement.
{"formula": "Ga2GeO5", "space_group": "Cmcm", "property": "point defect", "of": {"defect": "interstitial O"}, "method": {"name": "HSE06 supercell at one k-point, with the atoms held where r²SCAN left them after a search in PBEsol, and corrected for its size", "program": "VASP 6.6.1, with our DFT code for the band gap and the permittivities, and pydefect 0.10.1 for the correction"}, "notes": ["Charges from +4 to −2 were calculated, in a supercell of 80 atoms whose images lie 9.6 Å apart. There, at one mean-value k-point, away from Γ, VASP relaxed 27 defect structures with PBEsol, and then, with r²SCAN, the best at each charge that the defect held. A relaxation stops, often at its first step in the second functional, once it is predicted to gain under 4 meV more in the first or 8 meV in the second, and that gain is counted. One that runs out of steps may have up to 50 meV left. The size correction (after Kumagai and Oba) uses a static permittivity of 10 to 36 by axis.", "VASP then ran HSE06 on six of the defect's structures and on the perfect cell, with the atoms held. Those are the states that were stable in r²SCAN or might become so, and the hybrid hasn't tested any other charge. The valence-band top is the perfect cell's highest level, moved by r²SCAN's step from its k-point to the true top, and the gap of 4.5 eV is HSE06's by our DFT code.", "Each charge's spin was chosen at a k-point that splits degenerate levels, and in PBEsol unless another came close there, so a higher one may be the true one. Only its likeliest places were calculated, so a lower one may have been missed. Only the nearest neighbours are listed, so longer bonds may be left out.", "The remaining notes are on the crystal's structure and ground state.", "The gap in r²SCAN is typically 20 to 30% too narrow, by our tests."], "caution": "Some of these results are doubtful; see the notes after them.", "structure": {"cell": {"a": 3.65, "b": 9.767, "c": 9.594}, "sites": [["Ga", "8f", 0, 0.133, 0.0678], ["Ge", "4c", 0, 0.8149, 0.25], ["O", "4c", 0, 0.2566, 0.25], ["O", "8f", 0, 0.0549, 0.6157], ["O", "8f", 0, 0.3112, 0.589]], "relaxed_in": "r²SCAN", "starting_structure": "a calculated one from the Alexandria database"}, "values": {"host_band_gap_eV": 4.55, "stable_charges": [3, 2, 1, 0, -2], "transition_levels": [{"charges": "+3/+2", "above_valence_band_eV": 0.62, "below_conduction_band_eV": 3.92}, {"charges": "+2/+1", "above_valence_band_eV": 1.38, "below_conduction_band_eV": 3.17}, {"charges": "+1/0", "above_valence_band_eV": 1.9, "below_conduction_band_eV": 2.64}, {"charges": "0/-2", "above_valence_band_eV": 2.46, "below_conduction_band_eV": 2.08}]}, "ground_state": {"method": "r²SCAN", "program": "our DFT code", "energy_above_hull_meV_per_atom": 56, "magnetic_order": "none"}, "notes_on_the_results": {"notes": ["As the Fermi level rises through the gap, the defect's charge goes from +3 to +2, then +1, then 0, then −2. (+3/+2) lies 0.62 eV above the valence-band top and 3.92 eV below the conduction-band bottom. (+2/+1) lies 1.38 eV above the valence-band top and 3.17 eV below the conduction-band bottom. (+1/0) lies 1.90 eV above the valence-band top and 2.64 eV below the conduction-band bottom. (0/−2) lies 2.46 eV above the valence-band top and 2.08 eV below the conduction-band bottom. It takes more than one electron at once (negative U), and there the charge −1 lies 0.42 eV higher.", "Counting from the valence-band top, the study from r²SCAN's energies, in the same gap, has (+3/+2) at 0.80 eV; (+2/+1) at 1.27 eV; (+1/0) at 1.81 eV; (0/−2) at 2.39 eV.", "At a charge of −2, it has 2 Ge at 1.81 Å, and one O atom has moved 1.1 Å away from it. At a charge of 0, it has 1 O at 1.58 Å, and one O atom has moved 0.8 Å away from it. At a charge of +1, with one unpaired electron and 70% of the atoms' spin on one O, it has 1 O at 1.38 Å. At a charge of +2, it has 2 O at 1.44 to 1.51 Å. At a charge of +3, with one unpaired electron and 70% of the atoms' spin on two O, it has 2 O at 1.36 to 1.42 Å, and one O atom has moved 0.8 Å towards it.", "At a charge of +3, HSE06 leaves a force of 1.9 eV/Å, net of any in the perfect cell, on an atom, so that state might gain up to some tenths of an eV by relaxing.", "In r²SCAN another spin lay about as low at a charge of +2. The hybrid wasn't run with that spin, so such a charge may be more stable than it seems here.", "In the study in r²SCAN, the last hole at a charge of +3 is bound hardly more deeply, if at all, than one that traps itself in the perfect crystal, which gains 0.74 eV with its self-interaction avoided. So it may belong or pass to the host, and that charge may not be stable. HSE06 often makes so wide a gap too narrow, by a few tenths of an eV or, in the widest, by over 2 eV, so levels may lie further from one edge or both than is given, and one just inside the true gap may be missed."], "on_the_method": {"known_error": "This sort of defect wasn't checked systematically, but donors' levels deeper than 0.1 eV were 0.3 eV from measured ones on average, and anion vacancies' 0.5 eV."}}, "run_times": {"this_property": ["Our DFT code, r²SCAN single point (16 atoms, 81 k-points): 7 s on 4 vCPUs (AMD EPYC).", "Our DFT code, HSE06 single point with band energies (16 atoms, 30 k-points, bands at 3 k-points): 43 s on 16 vCPUs (AMD EPYC).", "Our DFT code, r²SCAN single point with band energies (16 atoms, 108 k-points, bands at 4 k-points): 9 s on 4 vCPUs (AMD EPYC).", "Our DFT code, r²SCAN DFPT Γ-point phonons, permittivity and Born charges with their ground state (16 atoms, 81 k-points, further k-points of its own for the field's response): 37 s on 16 vCPUs (AMD EPYC).", "pydefect, finite-size charge corrections, 32 runs: 2 to 5 s each on 4 vCPUs, summing to 98 s.", "Its runs, timed or not, include those on the perfect crystal, and the semilocal search for the defect's structures."]}}